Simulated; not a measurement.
{"formula": "CuO", "space_group": "P4_2/mmc", "property": "Bader charges", "method": {"name": "r²SCAN, with Bader's analysis of the density", "program": "our DFT code", "known_error": "In our tests on over 100 crystals, our DFT code's and VASP's mean charges of an element differed by 0.01 e in the median, and by about 0.3 e at most, in perchlorates, where our DFT code's match a calculation with all the electrons."}, "notes": ["A Bader charge is not an oxidation state: in a salt it's usually smaller, and in an alloy it also counts how the atoms share the space.", "Our own script averages the atoms' charges, and gives any maximum of the density on a bond between two like atoms of a non-metal or metalloid to those atoms.", "The remaining notes are on the crystal's structure and ground state.", "r²SCAN binds monovalent Cu in oxides too weakly against divalent Cu and the metal, by about 0.1 eV for each Cu atom in our test against measurement. So it makes Cu₂O unstable against CuO and Cu, though the real one is stable.", "r²SCAN can choose the wrong magnetic order, or give one to a crystal that really has none."], "caution": "The crystal's structure or ground state is in some doubt; see the notes after the results.", "values": {"mean_charges_e": {"Cu": 1.09, "O": -1.09}, "mean_basin_volumes_Å3": {"Cu": 10.6, "O": 11.0}}, "structure": {"cell": {"a": 2.894, "c": 5.141}, "sites": [["Cu", "2c", 0, 0.5, 0], ["O", "2e", 0, 0, 0.25]], "relaxed_in": "r²SCAN", "starting_structure": "a calculated one from the Alexandria database"}, "ground_state": {"method": "r²SCAN", "program": "our DFT code", "energy_above_hull_meV_per_atom": 9, "magnetic_order": "antiferromagnetic"}, "notes_on_the_results": {"notes": ["The remaining notes are on the crystal's structure and ground state.", "The crystal's relaxation began in space group Cccm with 4 atoms in the primitive cell, and ended within 0.03 Å of the higher symmetry of space group P4_2/mmc.", "The crystal lies 9 meV per atom above another structure of this formula, one from the Materials Project in space group C2/c. That structure was calculated in its measured magnetic order, which our search of orders doesn't reach.", "Without a U, the gap in r²SCAN of a compound with moments on an open d shell can be several times too narrow."]}, "run_times": {"this_property": ["Our DFT code, r²SCAN single point with Bader charges (8 atoms, 512 k-points, spin-polarised): 49 s on 4 vCPUs (AMD EPYC)."]}}